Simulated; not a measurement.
{"formula": "MnIrGe2", "space_group": "Pmmn", "property": "magnetocrystalline anisotropy and orbital moments", "method": {"name": "r²SCAN with spin–orbit coupling, in the projected form, by second variation, summed by tetrahedra", "program": "dft", "known_error": "On 20 ferromagnetic metals in our tests, given their measured structures and orders, it had the measured easy direction for 16 and the anisotropy constant within a factor of two for 10, but another order can reverse its sign. r²SCAN has no unique form for spins that can tilt. On 60 random magnets with small cells, in the DFT code but with smearing, older PAW data and coarser k-meshes, the spin–orbit part in its multicollinear form, which we trust less, differed from the projected form's by a median of 21%, and had the other sign for 6. In the projected form, second variation came within 10% of self-consistent runs for 56 of the 58 of those that had both."}, "notes": ["The anisotropy field is 2K/M, the magnetic hardness is √(K/μ₀M²), and the bound on the energy product is for a coercivity as large as that field.", "With so heavy an element, second variation can be a third off a self-consistent result.", "The anisotropy is for 0 K, and includes the dipolar energy. We haven't tested the orbital moments against measurements.", "An element's sites are numbered as they come in the structure.", "The remaining notes are on the crystal's structure and ground state.", "r²SCAN can give a metal moments that are too large, or that the real one lacks, and can choose the wrong order."], "caution": "The crystal's structure or ground state is in some doubt; see the notes after the results.", "values": {"anisotropy_constant_MJ_per_m3": 8.68, "anisotropy_energy_meV_per_magnetic_atom": 3.2, "easy_axis": "b", "hard_axis": "c", "direction_is_clear_of_the_k_point_error": true, "anisotropy_field_T": 35, "magnetic_hardness_parameter": 5.22, "bound_on_the_energy_product_kJ_per_m3": 79, "spin_magnetisation_T": 0.63, "orbital_moments_μB": {"spins along b": {"Mn": 0.035, "Ir": 0.014, "Ge1": 0.008}, "spins along a": {"Mn": 0.031, "Ir": -0.006, "Ge1": 0.004}}}, "structure": {"origin_choice": 2, "cell": {"a": 3.036, "b": 3.709, "c": 10.483}, "sites": [["Mn", "2a", 0.25, 0.25, 0.08], ["Ir", "2b", 0.25, 0.75, 0.6733], ["Ge", "2a", 0.25, 0.25, 0.8406], ["Ge", "2b", 0.25, 0.75, 0.4199]], "relaxed_in": "r²SCAN", "starting_structure": "a calculated one from the Alexandria database"}, "ground_state": {"method": "r²SCAN", "program": "dft", "energy_above_hull_meV_per_atom": 147, "magnetic_order": "ferromagnetic", "kind_of_order_is_decided_in_this_method": false}, "notes_on_the_results": {"notes": ["Spin–orbit coupling is added to the collinear state by second variation. In r²SCAN the spin moments within atomic spheres are Mn 3.26, Ir 0.12, Ge1 −0.13 μB.", "The easiest direction is b. Spins along a cost 3.20 meV per magnetic atom more, and along c, the hardest, 4.11. The barrier between the first two is K = 8.68 MJ/m³, to within about 0.34 from the k-points and how they are summed.", "In meV per magnetic atom, the energy along a less that along b is made of +3.00 from spin–orbit coupling in second variation with smearing, +0.22 from removing the smearing and −0.02 from the dipolar fields between the atoms (without a sample's shape). Half the change in each element's spin–orbit energy is Mn −0.05, Ir +2.36, Ge +0.08. That splits what two elements cause together equally between them, and would add up to the first part if second order were exact.", "Orbital moments are means over a site's atoms, projected on orthogonalised (Löwdin) atomic orbitals, in second variation, and positive where parallel to the atom's spin.", "The dipolar part is summed over the spin density of the run without spin–orbit coupling. It leaves out each atom's field on itself, taking an atom to be all the points that lie nearest to it.", "In its projected form, r²SCAN sees the spin density only along the direction that is being tested, so a tilt of the spins away from that direction has no exchange field.", "The finest k-mesh has 2,592 points. The directions' energies are summed on it by tetrahedra, which have no smearing but converge more slowly with the k-mesh. The density, the spin and orbital moments and the elements' shares have a Gaussian smearing of 0.1 eV. The PAW data and the cutoff, of 627 eV, are the defaults of the DFT code.", "The remaining notes are on the crystal's structure and ground state.", "The magnetic order is undecided, since the lowest states are too close to rank with confidence."]}, "run_times": {"this_property": ["r²SCAN single point (8 atoms, 324 k-points, spin-polarised): 18 s on 4 vCPUs (Intel Xeon).", "NumPy and SciPy, dipolar sum over the spin density: 3 s on 4 vCPUs (Intel Xeon).", "r²SCAN single point with force-theorem magnetic anisotropy, continued from the converged state (8 atoms, 324 k-points, 2,592-point k-mesh for the non-self-consistent bands, spin-polarised): 2.8 min on 4 vCPUs (Intel Xeon).", "Together these used 13 vCPU-minutes."]}}